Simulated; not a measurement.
{"formula": "La2Zr2O5S2", "space_group": "I4/mmm", "property": "refractive index and optical absorption", "method": {"name": "r²SCAN by independent particles, moved to HSE06's gap, without excitons, local fields, phonons or spin–orbit coupling", "program": "dft", "known_error": "In our tests on 54 crystals with direct gaps over 1.2 eV, it missed the refractive index measured below the gap by 3% on average, while Abbe numbers were about a quarter too high, and absorption near the edge was often only half the measured."}, "notes": ["r²SCAN misplaces the f levels of La, so the transitions from or to them are unreliable.", "The onsets share the error of HSE06's gap. In our tests on 150 semiconductors to which it gave 1 to 4 eV, HSE06 missed the measured gap by 0.3 eV on average, and was up to about 1 eV too narrow in ionic ones.", "Coordinates of k are in the reciprocal axes of the conventional cell.", "The remaining notes are on the crystal's structure and ground state.", "The gap in r²SCAN is typically 20 to 30% too narrow, by our tests."], "structure": {"cell": {"a": 4.043, "c": 24.228}, "sites": [["La", "4e", 0, 0, 0.3293], ["Zr", "4e", 0, 0, 0.0806], ["O", "2a", 0, 0, 0], ["O", "8g", 0, 0.5, 0.1031], ["S", "4e", 0, 0, 0.2044]], "relaxed_in": "r²SCAN", "starting_structure": "a calculated one from the Alexandria database"}, "values": {"refractive_index_at_long_wavelengths": 2.2, "electronic_permittivity": 4.83, "refractive_index_at_589_nm": 2.27, "refractive_index_at_589_nm_by_polarisation": {"across c": 2.28, "along c": 2.26}, "birefringence_at_long_wavelengths": 0.009, "birefringence_at_589_nm": 0.015, "abbe_number": 23, "onset_of_direct_absorption_at_1_per_μm_eV": 3.98, "onset_above_band_gap_eV": 0.71, "onset_of_direct_absorption_at_10_per_μm_eV": 4.8, "direct_absorption_at_589_nm_per_μm": 0, "efficiency_of_an_ideal_solar_cell_0.5_μm_thick_by_direct_absorption_percent": 0.3}, "ground_state": {"method": "r²SCAN", "program": "dft", "energy_above_hull_meV_per_atom": 0, "magnetic_order": "none"}, "notes_on_the_results": {"notes": ["Every transition is moved up by 0.62 eV, which makes the least direct gap 3.27 eV, as in HSE06. That is also its band gap.", "The transition across r²SCAN's least direct gap, at the zone-boundary point k = (0, 0, 1), is forbidden or nearly so: its Kane energy 2|p|²/m is under 0.01 eV. The first transition at that point whose mean Kane energy is 1 eV or more lies 0.73 eV higher.", "Direct absorption that is under 1 per μm, but can still matter in a thick piece, begins at the least direct gap of 3.27 eV.", "Some polarisation reaches 1 per μm at 3.97 eV, and at 4.53 eV all of them do, a spread of 0.56 eV. By axis, it is first reached at 3.97 eV across c and 4.53 eV along c.", "Up to 10 eV, the mean ε₂, smoothed, has a peak of 9.9 at 7.8 eV."]}, "run_times": {"this_property": ["HSE06 single point with band energies (11 atoms, 49 k-points, bands at 3 k-points): 16 s on 16 vCPUs (AMD EPYC).", "r²SCAN single point with independent-particle optics, 2 runs (11 atoms, 100 k-points): 11 s (1 k-point for the optics, 54 empty bands) and 2.4 min (74 empty bands) on 4 vCPUs (AMD EPYC).", "Together these used 15 vCPU-minutes."]}}